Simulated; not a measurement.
{"formula": "VCl2F2", "space_group": "P2/c", "property": "electric field gradients and quadrupole couplings", "method": {"name": "r²SCAN+U+rVV10 (U = 1 eV on V)", "program": "dft", "known_error": "In our tests on 74 crystals, none a known magnet or with a U, 83 quadrupole couplings lay typically 10% from the measured ones, but small ones can be far off, and in four salts with nearly degenerate d orbitals Fe's Mössbauer splittings were mostly 1.6 to 3 times too large."}, "notes": ["The gradients are for atoms at rest. Vzz is the tensor's principal value of largest size. A coupling is the size of eQVzz/h, for the isotope's tabulated quadrupole moment Q (Stone, IAEA, INDC(NDS)-0833, 2021).", "The gradients are those of the magnetic state, whose order, uneven filling of the orbitals or slight distortion can give a site a gradient or an asymmetry that the structure's symmetry forbids. Where it makes a site's atoms differ, the largest is given. An NQR line leaves out the hyperfine field of that order, which would split it.", "The remaining notes are on the crystal's structure and ground state.", "In our tests on five chlorides and bromides, the gap in r²SCAN with a U was up to 1.5 eV too narrow. We have tested no fluoride, whose gap may be several eV too narrow.", "r²SCAN+U+rVV10 can choose the wrong magnetic order, or give one to a crystal that really has none.", "A U can give moments to a compound with one d electron that really has none, as it does the metal SrVO₃, and VO₂, whose ions really pair."], "caution": "Some of these results are doubtful; see the notes after them.", "structure": {"cell": {"a": 5.316, "b": 7.461, "c": 4.844, "beta": 99.19}, "sites": [["V", "2e", 0, 0.1352, 0.25], ["Cl", "4g", 0.2615, 0.3267, 0.4678], ["F", "4g", 0.1896, 0.0717, 0.9664]], "relaxed_in": "r²SCAN+U+rVV10 (U = 1 eV on V)", "starting_structure": "a calculated one, made by putting other elements into a structure from the Materials Project or the Crystallography Open Database and relaxing it with the learned potential PET-OMat"}, "values": {"sites": {"V": {"Vzz_1e21_V_per_m2": 10.3, "asymmetry": 0.31, "isotope": "51V", "quadrupole_coupling_size_MHz": 12.9, "highest_NQR_line_MHz": 2.75}, "Cl": {"Vzz_1e21_V_per_m2": 9.23, "asymmetry": 0.32, "Vzz_axis": "towards a neighbouring V", "isotope": "35Cl", "quadrupole_coupling_size_MHz": 18.2, "highest_NQR_line_MHz": 9.27}, "F": {"Vzz_1e21_V_per_m2": 7.53, "asymmetry": 0.86}}}, "ground_state": {"method": "r²SCAN+U+rVV10", "program": "dft", "energy_above_hull_meV_per_atom": 33, "magnetic_order": "ferromagnetic", "kind_of_order_is_decided_in_this_method": false}, "notes_on_the_results": {"notes": ["By Löwdin's projections, Cl's p orbital along the axis of Vzz holds 1.64 electrons, and the two across it 1.82 each on average. These counts move charge from anions to cations, so they compare only between sites with like neighbours, and to about 0.03 electron. In our tests an imbalance of under 0.2 electron followed the gradient poorly.", "Where the asymmetry is near 1, Vzz's sign and axis say little.", "The remaining notes are on the crystal's structure and ground state.", "The magnetic order is undecided, since the lowest states are too close to rank with confidence.", "The gap depends on the order: in r²SCAN+U+rVV10 and on the same k-points, another state, with opposed spins and no net moment, has a gap that is 0.07 eV wider.", "The electrons with a U may settle in several states, and this is the lowest that a search found in this cell."]}, "run_times": {"this_property": ["r²SCAN+U+rVV10 single point with electric field gradients (10 atoms, 224 k-points, spin-polarised): 12 s on 16 vCPUs (AMD EPYC).", "r²SCAN+U+rVV10 single point (10 atoms, 224 k-points, spin-polarised): 26 s on 16 vCPUs (Intel Xeon).", "Together these used 10 vCPU-minutes."]}}